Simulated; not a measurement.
{"reaction": "Te(NH2)2 → Te(NH2) + NH2", "what": "Loss of NH2 from diamidotellurium as a radical, in the gas", "ligands": {"NH2": "amido"}, "about": "Each species is calculated as one uncharged molecule in vacuum, in its lowest form found, whatever its form in a real solid, liquid or vapour. Molecules are chosen to fill series, and some have never been made.", "series": ["Loss of NH2 from M(NH2)2 as a radical, in the gas", "Loss of X from TeX2 as a radical, in the gas", "Loss of NH2 from Te(NH2)Z as a radical, in the gas"], "method": {"program": "The DFT code, in Gaussian basis sets, with all electrons and scalar relativity (X2C).", "structures": "Shapes, conformers and spins were searched with the learned potential OrbMol-v2. The lowest few of each spin were then relaxed in PBE0-D3(BJ), which also gave the harmonic vibrations. That used x2c-TZVPPall on C and H, and the energies' basis on other atoms.", "energies": "Single points on those structures, each with a search for lower electronic states, in x2c-TZVPPall (quadruple zeta from K on) with added diffuse functions, and with no counterpoise correction. Open shells are unrestricted, and so is a singlet where that lowers it. Each species has the spin that is lowest in ωB97M-V, which is the main method. ωB97M(2) is a double hybrid.", "CCSD(T)": "On restricted Hartree–Fock orbitals, in x2c-TZVPPall, plus MP2's change on going to x2c-QZVPPall with added diffuse functions. Hf to Hg instead have cc-pwCVTZ-PP and cc-pwCVQZ-PP, with core potentials. The valence is correlated, with any shells just under it, and the rest is frozen. It isn't extrapolated to a complete basis.", "thermal_terms": "An ideal gas at 1 bar, of rigid rotors with PBE0-D3(BJ)'s unscaled harmonic vibrations. The entropy of modes under about 100 cm⁻¹ is damped by Grimme's formula. Only one conformer counts, so entropies and free energies of floppy molecules are rough. All the methods share these terms, and the spin–orbit shift.", "charges_and_bond_orders": "Intrinsic charges and spin populations come from the DFT code's own form of intrinsic atomic orbitals, and bond orders are Wiberg–Mayer indices in similar orbitals.", "spin_orbit_coupling": "Its shift is that of self-consistent two-component PBE0, in a triple-zeta basis with spin–orbit core potentials on heavy atoms. A light degenerate radical has its first-order lowering instead, and a free F, Cl or Br atom has its hydride's shift plus that lowering (an atom's from the DFT code's built-in PBE atom)."}, "check_against_measurements": "This reaction counts as unchecked, as the check had too few cases like it. On 36 measured main-group bond enthalpies (nearly all to H, halogens or alkyls, and none of them to Ga or In), ωB97M-V is off by a mean of 10 kJ/mol (3.1%), and passes the marks that were set beforehand.", "check_of_the_search": "Of 139 random reactions that were searched again, with 2.5 times the effort and other random starts, 0 of 263 species and 2 of 32 saddles came out over 4 kJ/mol lower. The largest fall in a barrier was 41 kJ/mol (13%). The reaction enthalpies moved by a mean of 0.1 kJ/mol (0.04%). That leaves out 1 whose repeat hadn't ended.", "products_less_reactants": {"enthalpy_at_298_K_kJ_per_mol": {"ωB97M-V": 229.8, "PBE0-D3(BJ)": 226.3, "r²SCAN-D4": 215.4, "ωB97M(2)": 237.5, "CCSD(T)": 230.8}, "agreement": "The 5 values agree on its sign. They span 22 kJ/mol, or 10% of ωB97M-V's.", "its_parts_kJ_per_mol": {"ωB97M-V electronic energy": 250.8, "spin–orbit shift": -5.8, "PBE0-D3(BJ) zero-point energy": -21.4, "heating to 298 K": 6.2}, "PBE0-D3(BJ)_entropy_at_298_K_J_per_mol_K": 161, "ωB97M-V_Gibbs_energy_at_1_bar_kJ_per_mol": {"298 K": 182, "500 K": 149, "700 K": 117}, "D3(BJ)_dispersion's_part_of_PBE0's_value_kJ_per_mol": 5.2}, "the_broken_bond_in_PBE0-D3(BJ)": {"ligand": "NH2", "distances_Å": {"Te–N": 2.007}, "bond_order": 0.92, "relaxed_force_constant_N_per_m": 250, "ligand's_intrinsic_charge_e": -0.31, "ligand's_Bader_charge_e": -0.46, "electronic_energy_to_part_the_unrelaxed_fragments_kJ_per_mol": 252, "their_relaxation_afterwards_kJ_per_mol": {"the rest": -2, "the ligand": -4}}, "ceilings_on_the_rate": {"method": "A rough ceiling, as no path was searched: the equilibrium constant, times the rate at which the two products would rejoin if every collision of hard spheres 5 Å across did so, and at most kT/h. A barrier to rejoining, a change of spin or the need to line up makes the real rate lower, perhaps by powers of ten. It's the forward rate alone, in the high-pressure limit, so a small molecule at a reactor's pressure can be far slower, and a surface far faster. The rates aren't checked against measurements, and an error of 10 kJ/mol changes one 8-fold at 300 °C. The methods share their entropies, whose error can be tenfold too, and isn't in the spread.", "200 °C": {"log10_of_the_rate_per_s": {"ωB97M-V": -6.9, "PBE0-D3(BJ)": -6.5, "r²SCAN-D4": -5.3, "ωB97M(2)": -7.8, "CCSD(T)": -7.0}, "spread_across_methods_in_powers_of_ten": 2.4, "in_ωB97M-V": {"set_by": "the products' parting", "ΔH_kJ_per_mol": 230, "log10_of_the_prefactor_of_exp(−ΔH/RT)_per_s": 18.4}}, "300 °C": {"log10_of_the_rate_per_s": {"ωB97M-V": -2.6, "PBE0-D3(BJ)": -2.2, "r²SCAN-D4": -1.2, "ωB97M(2)": -3.3, "CCSD(T)": -2.6}, "spread_across_methods_in_powers_of_ten": 2.0, "in_ωB97M-V": {"set_by": "the products' parting", "ΔH_kJ_per_mol": 229, "log10_of_the_prefactor_of_exp(−ΔH/RT)_per_s": 18.3}}, "400 °C": {"log10_of_the_rate_per_s": {"ωB97M-V": 0.5, "PBE0-D3(BJ)": 0.8, "r²SCAN-D4": 1.6, "ωB97M(2)": -0.1, "CCSD(T)": 0.4}, "spread_across_methods_in_powers_of_ten": 1.7, "in_ωB97M-V": {"set_by": "the products' parting", "ΔH_kJ_per_mol": 228, "log10_of_the_prefactor_of_exp(−ΔH/RT)_per_s": 18.2}}}, "species": [{"species": "Te(NH2)2", "name": "diamidotellurium", "formula": "H4N2Te", "spin": "singlet", "starts_relaxed": {"by the learned potential": 32, "by DFT, until clearly higher": 4}, "in_PBE0-D3(BJ)": {"bonds_to_the_centre": [{"ligand": "NH2", "count": 2, "distances_Å": {"Te–N": 2.007}, "bond_order": 0.92, "relaxed_force_constant_N_per_m": 250, "ligand's_intrinsic_charge_e": -0.31}], "angles_degrees": {"N–Te–N": [107]}, "centre's_charge_e": {"intrinsic": 0.62, "Bader": 0.92}, "dipole_moment_D": 2.18, "highest_filled_level_eV": -6.04, "orbital_gap_eV": 5.31, "zero_point_energy_kJ_per_mol": 136.0, "entropy_at_298_K_J_per_mol_K": 296, "strongest_harmonic_infrared_bands_[cm⁻¹,km/mol]": [[400, 57], [478, 324], [698, 62], [1567, 28], [3669, 55]], "atoms_Å": "Te 0.000 0.000 0.000; N 0.069 0.611 -1.910; H -0.672 1.242 -2.175; H 0.156 -0.135 -2.584; N -1.678 -1.082 0.203; H -2.531 -0.560 0.066; H -1.693 -1.934 -0.339"}}, {"species": "Te(NH2)", "name": "amidotellurium", "formula": "H2NTe", "spin": "doublet", "⟨S²⟩_in_ωB97M-V": 0.754, "starts_relaxed": {"by the learned potential": 16, "by DFT, until clearly higher": 3}, "in_PBE0-D3(BJ)": {"bonds_to_the_centre": [{"ligand": "NH2", "count": 1, "distances_Å": {"Te–N": 1.972}, "bond_order": 1.2, "relaxed_force_constant_N_per_m": 296, "ligand's_intrinsic_charge_e": -0.2}], "centre's_charge_e": {"intrinsic": 0.2, "Bader": 0.38}, "centre's_intrinsic_spin_population": 0.8, "dipole_moment_D": 1.61, "highest_filled_level_eV": -5.98, "orbital_gap_eV": 2.85, "zero_point_energy_kJ_per_mol": 64.1, "entropy_at_298_K_J_per_mol_K": 263, "strongest_harmonic_infrared_bands_[cm⁻¹,km/mol]": [[303, 171], [685, 28], [1552, 10], [3596, 40], [3719, 57]], "atoms_Å": "Te 0.000 0.000 0.000; N -1.637 0.949 0.554; H -1.629 1.488 1.403; H -2.264 1.300 -0.150"}}, {"species": "NH2", "name": "aminyl radical", "formula": "H2N", "smiles": "[NH2]", "spin": "doublet", "⟨S²⟩_in_ωB97M-V": 0.753}], "run_times": ["search over shapes, conformers and spins, with the learned potential OrbMol-v2, 3 runs (3 to 7 atoms): 13 to 47 s each on 4 vCPUs (AMD EPYC).", "PBE0-D3(BJ) relaxations and vibrations, in the DFT code, 3 runs (3 to 7 atoms): 11 to 256 s each on 4 vCPUs (AMD EPYC).", "single points in four functionals, with PBE0's charges and bond orders, in the DFT code, 3 runs (3 to 7 atoms): 13 to 83 s each on 4 vCPUs (AMD EPYC).", "PBE0 single points without and with spin–orbit coupling, in the DFT code, 3 runs (3 to 7 atoms): 6 to 18 s each on 4 vCPUs (AMD EPYC).", "CCSD(T) in a triple-zeta basis, and MP2 in a quadruple-zeta one, in the DFT code (7 atoms): 15 s on 8 vCPUs (AMD EPYC).", "CCSD(T) in a triple-zeta basis, and MP2 in a quadruple-zeta one, in the DFT code, 2 runs (3 to 4 atoms): 6 to 38 s each on 4 vCPUs (AMD EPYC).", "PBE0-D3(BJ) single points of the two unrelaxed fragments, in the DFT code (4 atoms): 8 s on 4 vCPUs (AMD EPYC)."]}